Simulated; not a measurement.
{"formula": "Bi3PS3", "space_group": "P2_1/m", "property": "orbital make-up of the electronic states", "method": {"name": "r²SCAN+rVV10, with Löwdin's projections of the states", "program": "our DFT code", "known_error": "In our tests on 61 crystals, our DFT code and VASP agreed within 0.05 eV on a centre and 1 point on a share nine times in ten, but another choice of orbitals often changes a share by 10 to 60% of itself, and typically moves a centre by 0.1 eV, or by 0.3 for an early metal's d and 0.7 for a metal's p."}, "notes": ["Our DFT code projects the states on free atoms' orbitals, made orthogonal by Löwdin's method, and our own script averages over energy, so counts and shares are approximate.", "A shell's centre is the mean energy of the middle 80% of its filled states, over all its element's atoms, and its marks are the means around their 10% and 90% points. Its count includes its share of the bonds, so a formally empty shell has one too.", "Energies are from the valence-band top, and states are counted down to −17 eV. A shell may have gaps between its marks, so its centre is a mean and needn't be a level. Weight in a distant band can pull a mark far out, and the centre too.", "The shares of the highest filled and the lowest empty state are means over any states that are degenerate with them. Those within 0.3 eV can differ, since a flatter band nearby can outweigh that state.", "The rest of the states lies in shells that aren't named, such as most elements' outer s, or in no orbital, as between the atoms.", "These states are calculated without spin–orbit coupling, which would split Bi 6p, and could mix or swap the make-up of the band edges.", "The remaining notes are on the crystal's structure and ground state.", "Without spin–orbit coupling, the gap in r²SCAN+rVV10 of a compound of Pb, Bi or Po can be far wider than the real one, as it is in PbTe and Bi₂Te₃.", "With spin–orbit coupling a gap in r²SCAN+rVV10 is usually too narrow, so it needn't be nearer the real one than the gap without."], "caution": "The crystal's structure or ground state is in some doubt; see the notes after the results.", "structure": {"cell": {"a": 8.073, "b": 4.076, "c": 11.437, "beta": 99.78}, "sites": [["Bi", "2e", 0.0944, 0.25, 0.3549], ["Bi", "2e", 0.2275, 0.25, 0.8982], ["Bi", "2e", 0.5968, 0.25, 0.3552], ["P", "2e", 0.1687, 0.25, 0.6498], ["S", "2e", 0.0255, 0.25, 0.1279], ["S", "2e", 0.5409, 0.25, 0.124], ["S", "2e", 0.6688, 0.25, 0.6258]], "relaxed_in": "r²SCAN+rVV10", "starting_structure": "a calculated one from the Alexandria database"}, "values": {"filled_shells": {"Bi 6s": {"electrons_per_atom": 1.9, "centre_eV": -10.37, "lower_mark_eV": -13.7, "upper_mark_eV": -3.6}, "Bi 6p": {"electrons_per_atom": 2.3, "centre_eV": null, "lower_mark_eV": null, "upper_mark_eV": -1.6}, "P 3p": {"electrons_per_atom": 3.8, "centre_eV": -2.44, "lower_mark_eV": null, "upper_mark_eV": -0.7}, "S 3p": {"electrons_per_atom": 4.6, "centre_eV": -2.51, "lower_mark_eV": -5.3, "upper_mark_eV": -0.9}}, "shares_within_0.3_eV_of_the_valence_band_top_percent": {"S 3p": 44, "P 3p": 31, "Bi 6s": 14, "Bi 6p": 8, "the rest": 3}, "shares_within_0.3_eV_of_the_conduction_band_bottom_percent": {"Bi 6p": 71, "S 3p": 8, "P 3p": 4, "Bi 6s": 1, "the rest": 15}, "shares_of_the_highest_filled_state_percent": {"S 3p": 37, "P 3p": 37, "Bi 6s": 18, "Bi 6p": 5, "the rest": 3}, "shares_of_the_lowest_empty_state_percent": {"Bi 6p": 68, "S 3p": 7, "P 3p": 4, "Bi 6s": 1, "the rest": 21}}, "ground_state": {"method": "r²SCAN+rVV10", "program": "our DFT code", "energy_above_hull_meV_per_atom": 71, "magnetic_order": "none"}, "notes_on_the_results": {"notes": ["Part of Bi 6p lies far down, among the s bands, which pull its lower mark down to −11.6 eV, and can pull its centre too, which comes out at −4.21 eV, so neither is given as a value.", "Part of P 3p lies far down, among the s bands, which pull its lower mark down to −7.0 eV, so that isn't given as a value.", "The remaining notes are on the crystal's structure and ground state.", "The crystal's relaxation moved far from the starting structure."]}, "run_times": {"this_property": ["Our DFT code, r²SCAN+rVV10 single point with density of states (14 atoms, 84 k-points, 490-point k-mesh for the density of states): 38 s on 16 vCPUs (AMD EPYC)."]}}